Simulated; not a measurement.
{"formula": "CaCdSn2Se4", "space_group": "P2/m", "property": "point defect", "of": {"defect": "Sn on Ca's site"}, "method": {"name": "r²SCAN+rVV10 supercell at one k-point, searched from several starting structures in PBEsol, corrected for its size, and set against HSE06's band edges", "program": "VASP 6.6.1, with our DFT code for the band edges and the permittivity, and pydefect 0.10.1 for the correction", "known_error": "This sort of defect wasn't checked systematically, but donors' levels deeper than 0.1 eV were 0.4 eV from measured ones on average, and anion vacancies' 0.6 eV; formation energies were 0.5 eV off for Schottky and Frenkel pairs, nearly all in halides, and a like calculation of neutral oxygen vacancies was 0.8 eV off; those tests had no host whose gap r²SCAN closes."}, "notes": ["Charges from +2 to −2 were calculated, in a supercell of 48 atoms whose images lie 11.0 Å apart. There, at one mean-value k-point, away from Γ, VASP relaxed 20 defect structures with PBEsol, and then, with r²SCAN+rVV10, the best at each charge that the defect held. A relaxation stops, often at its first step in the second functional, once it is predicted to gain under 4 meV more in the first or 8 meV in the second, and that gain is counted. One that runs out of steps may have up to 50 meV left. The size correction (after Kumagai and Oba) uses a static permittivity of 91 to 124 by axis, from our DFT code's perturbation theory with r²SCAN. That functional gives this crystal next to no gap, so the permittivity is a rough one, from a coarse k-mesh that avoids the points of high symmetry, and with the response to a field in HSE06.", "The values leave out spin–orbit coupling."], "caution": "Some of these results are doubtful; see the notes after them.", "structure": {"cell": {"a": 7.232, "b": 4.174, "c": 7.271, "beta": 109.65}, "sites": [["Ca", "1a", 0, 0, 0], ["Cd", "1e", 0.5, 0.5, 0], ["Sn", "1f", 0, 0.5, 0.5], ["Sn", "1g", 0.5, 0, 0.5], ["Se", "2m", 0.2599, 0, 0.764], ["Se", "2n", 0.2494, 0.5, 0.2411]], "relaxed_in": "r²SCAN+rVV10", "starting_structure": "a calculated one from the Alexandria database"}, "values": {"host_band_gap_eV": 0.27, "stable_charges": [0], "further_charges_may_be_stable": true, "transition_levels": [], "formation_energy_with_fermi_level_at_valence_band_top_eV": {"+2": 0.74, "+1": 0.62, "0": 0.47}, "formation_energy_with_fermi_level_in_mid_gap_eV": 0.47, "growth_for_these_energies": {"favours_the_defect": "most", "chemical_potentials_from_elements_at_0_K_eV": {"Sn": 0.0, "Ca": -3.72}, "in_equilibrium_with": ["the phases into which the crystal would decompose, in its place", "solid CaSe from the Materials Project", "solid SnSe from the Materials Project"]}}, "ground_state": {"method": "r²SCAN+rVV10", "program": "our DFT code", "energy_above_hull_meV_per_atom": 81, "magnetic_order": "none"}, "notes_on_the_results": {"notes": ["Aligned by the mean electrostatic potential, HSE06's valence-band top lies 0.16 eV below r²SCAN+rVV10's, and its conduction-band bottom 0.14 eV above r²SCAN+rVV10's, whose bands overlap by 0.03 eV with the supercell's settings. Since its bands meet or nearly do, r²SCAN+rVV10's edges needn't be the same states as HSE06's, so whatever rests on them is rough. Unless it is said below, a deep level stays put while those edges move, so its depth changes by that edge's shift.", "The defect is neutral at every Fermi level, with no level in the gap. No positive state was found to be stable in the gap (though the crossing (+1/0) lies only 0.16 eV inside the valence band).", "At a charge of 0, it has 6 Se at 2.80 to 3.15 Å, where Ca had 6 Se at 2.93 Å.", "These energies put the crystal 81 meV per atom above its competing phases of other formulas, so it is taken as level with them, which narrows the chemical potentials' range or fixes them.", "At a charge of +1 the defect misses being stable only because an empty level with a wide orbital is taken to move with the valence-band top. If that level is really the defect's own, the defect may turn positive in the gap after all. Not every starting structure settled in the search for a distortion that traps an electron at a charge of +2, so a lower state at a charge of +1 may have been missed.", "With the Fermi level at the valence-band top, the formation energy is 1.77 eV at a charge of −1 and 2.19 eV at −2. By these runs those charges are never stable, and in a larger cell the defect may not keep them.", "No growth is in equilibrium with so unstable a crystal. Its own atoms' chemical potentials are on average 0.08 eV higher than those that are used, and one element's may be many times that, which would shift the formation energies, but not the levels.", "At a charge of +2 and +1, where it isn't stable, the last carriers may be the band's own, which only so small a cell holds near the defect. Only the nearest neighbours are listed, so longer bonds may be left out.", "The remaining notes are on the crystal's structure and ground state.", "The ground state's bands, in r²SCAN+rVV10, touch or overlap only slightly, and that functional can close a real gap."]}, "run_times": {"this_property": ["Our DFT code, r²SCAN single point, 2 runs (8 atoms): 12 s (48 k-points) and 30 s (200 k-points) on 4 vCPUs (Intel Xeon).", "Our DFT code, r²SCAN single point with band energies, 2 runs (8 atoms, 120 k-points): 12 s (bands at 193 k-points) and 49 s (bands at 951 k-points) on 16 vCPUs.", "Our DFT code, r²SCAN single point with band energies, 2 runs (8 atoms): 22 s (120 k-points, bands at 10 k-points) and 24 s (96 k-points, bands at 4 k-points) on 4 vCPUs (Intel Xeon).", "Our DFT code, HSE06 single point with band energies, 2 runs (8 atoms, 80 k-points): 1.9 min (bands at 2 k-points) and 3.8 min (bands at 5 k-points) on 16 vCPUs.", "Our DFT code, r²SCAN DFPT permittivity and Born charges with their ground state (8 atoms, 48 k-points): 2.9 min on 16 vCPUs (Intel Xeon).", "Our DFT code, HSE06 DFPT permittivity and Born charges with their ground state (8 atoms, 48 k-points): 14 min on 32 vCPUs (Intel Xeon).", "Our DFT code, r²SCAN DFPT Γ-point phonons with their ground state (8 atoms, 48 k-points): 8.3 min on 16 vCPUs (Intel Xeon).", "pydefect, finite-size charge corrections, 19 runs: 1 to 3 s each on 4 vCPUs (AMD EPYC), summing to 49 s.", "Its runs, timed or not, include those on the perfect crystal, and any on an element, but not those behind its hull of competing phases."]}}